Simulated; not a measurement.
{"formula": "CaPdGa", "space_group": "Pnma", "property": "relaxed structure and formation energy", "method": {"name": "r²SCAN", "program": "dft", "known_error": "On alloys and other crystals with few anions or none in our tests, it missed measured formation enthalpies by 0.05 eV per atom and volumes by 1.5% on average. Its competing phases and elements may have used any of our builds. Put on one zero, their energies agreed within 0.13 meV per atom in nine of ten, but about one magnetic run in fifty ended in another state."}, "notes": ["DFT took every step of the relaxation. No distortion of lower symmetry was looked for, except any that an order of spins or orbitals brings, so the crystal may be unstable against one.", "The hull is built from a list of measured and predicted phases of these elements, in the same method. Most of those were relaxed by a learned potential and then loosely by DFT, which in a few left the potential's cell as it was.", "In our tests the cohesive energies of 22 transition metals missed by 0.4 eV per atom on average, and a compound carries its elements' errors in proportion.", "The states at the Fermi level are averaged over about 0.1 eV.", "The formation energy is relative to fcc Ca, fcc Pd (ferromagnetic in r²SCAN, unlike the real metal; the moments lower that metal by about 10 meV per Pd atom) and α-Ga."], "caution": "Some of these results are doubtful; see the notes after them.", "structure": {"cell": {"a": 7.127, "b": 4.463, "c": 7.574}, "sites": [["Ca", "4c", 0.0148, 0.25, 0.1881], ["Pd", "4c", 0.2993, 0.25, 0.8957], ["Ga", "4c", 0.166, 0.25, 0.5757]], "relaxed_in": "r²SCAN", "before_relaxation": {"source": "a calculated one from the Alexandria database", "space_group": "Pnma", "cell": {"a": 7.127, "b": 4.428, "c": 7.797}, "sites": [["Ca", "4c", 0.0181, 0.25, 0.187], ["Pd", "4c", 0.289, 0.25, 0.8897], ["Ga", "4c", 0.1592, 0.25, 0.57]]}}, "values": {"formation_energy_eV_per_atom": -0.773, "energy_above_hull_meV_per_atom": 0, "cohesive_energy_eV_per_atom": 3.78, "band_gap_eV": 0.0, "states_at_fermi_level_per_eV_per_atom": 0.57, "unenhanced_sommerfeld_coefficient_mJ_per_K2_per_mol_of_atoms": 1.33, "density_g_per_cm3": 5.96, "volume_Å3_per_atom": 20.08, "magnetic_order": "none", "dimensions_of_bonding": 3, "is_polar": false, "nearest_neighbours_Å": {"Pd–Ga": 2.6, "Ca–Pd": 3.0}, "neighbours": {"Ca": "6 Pd at 3.00 to 3.51 Å, 6 Ga at 3.13 to 3.30 Å and 4 Ca (2 at 3.63 and 2 at 3.68 Å)", "Pd": "4 Ga (1 at 2.60, 1 at 2.62 and 2 at 2.63 Å) and 5 Ca (1 at 3.00, 2 at 3.03 and 2 at 3.22 Å)", "Ga": "4 Pd (1 at 2.60, 1 at 2.62 and 2 at 2.63 Å) and 6 Ca at 3.13 to 3.30 Å"}, "shortest_distances_of_other_pairs_Å": {"Ga–Ga": 3.45, "Pd–Pd": 3.96}, "lowest_mixture_of_other_formulas": [{"formula": "Ca4Pd4Ga3", "space_group": "C2/c", "share_of_atoms": 0.647, "formation_energy_eV_per_atom": -0.79, "structure_is_by_analogy": true}, {"formula": "Ca2PdGa3", "space_group": "Cm", "share_of_atoms": 0.235, "formation_energy_eV_per_atom": -0.694, "structure_is_from": "Alexandria"}, {"formula": "CaPd3Ga2", "space_group": "Imma", "share_of_atoms": 0.118, "formation_energy_eV_per_atom": -0.818, "structure_is_from": "our own calculations"}], "energy_above_that_mixture_meV_per_atom": -2}, "notes_on_the_results": {"notes": ["Started from a learned potential's guess instead, DFT relaxes the crystal into another form, which isn't clearly lower.", "Learned potentials relaxed some other structures of this formula and put them higher, and DFT didn't calculate them, so one may still be lower. The nearest is in space group Pbcm, and is estimated to lie about 30 meV per atom higher.", "The relaxed crystal is itself among the listed phases, one built by analogy with a form of CaPtGa.", "No lower state came from starting with parallel or opposed spins."]}, "run_times": {"relaxation_and_ground_state": ["The learned potential PET-MAD, first guess at the structure, which DFT may not use (12 atoms): 10 s on 4 vCPUs (Intel Xeon).", "r²SCAN single point, 17 runs (12 atoms): from 15 s (128 k-points, light settings) to 38 s (144 k-points, spin-polarised, light settings) on 4 vCPUs (AMD EPYC), summing to 7.3 min.", "r²SCAN single point, 7 runs: from 12 s (12 atoms, 400 k-points) to 29 s (24 atoms, 80 k-points, spin-polarised, light settings) on 16 vCPUs (AMD EPYC), summing to 2.2 min.", "r²SCAN relaxation, 3 runs (12 atoms): from 14 s (160 k-points, 5 steps) to 19 s (400 k-points, 4 steps) on 16 vCPUs (AMD EPYC), summing to 52 s.", "r²SCAN relaxation (12 atoms, 60 k-points, 4 steps): 18 s on 4 vCPUs (AMD EPYC).", "r²SCAN single point with band energies (12 atoms, 180 k-points, bands at 190 k-points): 15 s on 16 vCPUs (AMD EPYC).", "Together these used 84 vCPU-minutes."]}}